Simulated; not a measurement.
{"formula": "SrO2", "space_group": "I4/mmm", "property": "relaxed structure and ground state", "method": {"name": "SCAN", "program": "VASP 6.6.1", "in_general": "The crystal is relaxed with density functional theory in VASP, a plane-wave PAW code, using SCAN, a meta-GGA functional, with spin. DFT starts from a learned potential's guess (PET-MAD or PET-OMat) where that lies near the starting structure, and from the starting structure too where the guess goes far. A few collinear magnetic orders are tried wherever a moment survives, and the relaxation keeps the starting symmetry unless such an order lowers it. All this is at 0 K, for perfectly ordered crystals, without zero-point energy, spin–orbit coupling, a Hubbard U or long-range dispersion forces. VASP gives the energies, forces and stresses, and our own optimiser moves the atoms and the cell, with the stress corrected for the finite cutoff."}, "values": {"volume_Å3_per_atom": 13.77, "density_g_per_cm3": 4.81, "formation_energy_eV_per_atom": -2.106, "band_gap_eV": 3.53, "least_direct_gap_eV": 3.53, "magnetic_order": "none"}, "structure": {"cell": {"a": 3.525, "c": 6.652}, "sites": [["Sr", "2a", 0, 0, 0], ["O", "4e", 0, 0, 0.3874]], "relaxed_in": "SCAN", "starting_structure": "a measured one from the Crystallography Open Database", "before_relaxation": {"space_group": "I4/mmm", "cell": {"a": 3.55, "c": 6.55}, "sites": [["Sr", "2a", 0, 0, 0], ["O", "4e", 0, 0, 0.397]]}}, "measured": ["Measured at an unlisted temperature: a = 3.550 Å and c = 6.550 Å (Zeitschrift für Kristallographie 92, 344, 1935; COD 1010114). Cells that old were often given in kX units, and so may be 0.2% too short. The relaxed volume is 0.1% larger. In the measured cell, the relaxed fractional coordinates put every atom within 0.07 Å of its measured place. One O atom's nearest O in the measured crystal lies at 1.35 Å, and in the relaxed one those two lie 1.50 Å apart. Either the calculation or the measurement may be at fault, since published coordinates are often much less sure than the cell."], "notes_on_the_results": {"notes": ["Relaxed SrO₂: space group I4/mmm, 3 atoms in the primitive cell, 13.77 Å³ per atom, 4.81 g/cm³", "Neighbours: Sr has 10 O (2 at 2.58 and 8 at 2.60 Å). O has 1 O at 1.50 Å and 5 Sr (1 at 2.58 and 4 at 2.60 Å). The shortest Sr–Sr distance is 3.52 Å.", "Formation energy: −2.106 eV per atom, from fcc Sr (space group Fm-3m, ferromagnetic in SCAN, unlike the real metal) and O₂ molecules.", "Magnetism: no moments survive from a start with parallel spins.", "Band gap (SCAN): 3.53 eV, direct, at the zone-boundary point k = (0, 0, 1). Here k is in the reciprocal axes of the conventional cell."]}, "run_times": {"this_calculation": ["VASP, SCAN single point, 2 runs (3 atoms): 34 s (5×5×5 k-mesh, spin-polarised, light settings) and 36 s (432 k-points) on 4 vCPUs (AMD EPYC).", "The learned potential PET-OMat, finite-difference Hessian to precondition DFT's relaxation (3 atoms): 9 s on 4 vCPUs (Intel Xeon).", "VASP, SCAN relaxation (3 atoms, 5×5×5 k-mesh, 3 steps): 60 s on 4 vCPUs (AMD EPYC).", "VASP, SCAN single point with band energies (3 atoms, 200 k-points, bands at 135 k-points): 79 s on 4 vCPUs (AMD EPYC).", "Together these used 15 vCPU-minutes."]}}